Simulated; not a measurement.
{"formula": "CuGa2S4", "space_group": "P-42m", "property": "orbital make-up of the electronic states", "method": {"name": "r²SCAN, with Löwdin's projections of the states", "program": "our DFT code", "known_error": "In our tests on 61 crystals, our DFT code and VASP agreed within 0.05 eV on a centre and 1 point on a share nine times in ten, but another choice of orbitals often changes a share by 10 to 60% of itself, and typically moves a centre by 0.1 eV, or by 0.3 for an early metal's d and 0.7 for a metal's p."}, "notes": ["Our DFT code projects the states on free atoms' orbitals, made orthogonal by Löwdin's method, and our own script averages over energy, so counts and shares are approximate.", "A shell's centre is the mean energy of the middle 80% of its filled states, over all its element's atoms, and its marks are the means around their 10% and 90% points. Its count includes its share of the bonds, so a formally empty shell has one too.", "Energies are from the Fermi level, and states are counted down to −12 eV, or −17 for Ga 4s, Ga 4p and S 3p. A shell may have gaps between its marks, so its centre is a mean and needn't be a level. Weight in a distant band can pull a mark far out, and the centre too.", "Densities of states are of both spins, and are converged to about 5%, except beside narrow peaks and in dips. Those at the Fermi level are averaged over about 0.1 eV, so beside a steep edge they take in its tail.", "The rest of the states lies in shells that aren't named, such as most elements' outer s, or in no orbital, as between the atoms. Most metals' empty p shells aren't projected on, so their neighbours' counts and shares take in part of that weight."], "caution": "The crystal's structure or ground state is in some doubt; see the notes after the results.", "values": {"filled_shells": {"Cu 3d": {"electrons_per_atom": 9.5, "centre_eV": -2.08, "lower_mark_eV": -3.6, "upper_mark_eV": -0.6}, "Ga 4s": {"electrons_per_atom": 1.0, "centre_eV": -7.77, "lower_mark_eV": -13.7, "upper_mark_eV": -4.3}, "Ga 4p": {"electrons_per_atom": 1.7, "centre_eV": null, "lower_mark_eV": null, "upper_mark_eV": -1.8}, "S 3p": {"electrons_per_atom": 4.6, "centre_eV": -2.86, "lower_mark_eV": -5.7, "upper_mark_eV": -0.6}}, "states_at_the_fermi_level_per_eV_per_atom": 0.47, "mean_states_per_eV_per_atom_in_ranges_from_the_fermi_level": {"−1.5 to 0 eV": 0.72, "−0.3 to 0 eV": 0.77, "0 to 0.3 eV": 0.4, "0 to 1.5 eV": 0.095}, "shares_at_the_fermi_level_percent": {"S 3p": 67, "Cu 3d": 29, "Ga 4p": 1, "the rest": 3}, "states_at_the_fermi_level_per_eV_per_atom_of_its_element": {"Cu 3d": 0.94, "Ga 4s": 0.005, "Ga 4p": 0.02, "S 3p": 0.54}}, "structure": {"cell": {"a": 5.086, "c": 5.487}, "sites": [["Cu", "1a", 0, 0, 0], ["Ga", "2f", 0.5, 0, 0.5], ["S", "4n", 0.2578, 0.2578, 0.2439]], "relaxed_in": "r²SCAN", "starting_structure": "a calculated one from the Alexandria database"}, "ground_state": {"method": "r²SCAN", "program": "our DFT code", "energy_above_hull_meV_per_atom": 65, "magnetic_order": "antiferromagnetic"}, "notes_on_the_results": {"notes": ["Part of Ga 4p lies far down, among the s bands, which pull its lower mark down to −13.2 eV, and can pull its centre too, which comes out at −6.36 eV, so neither is given as a value.", "Within 1.5 eV of the Fermi level the density of states, per eV and atom and averaged over about 0.1 eV, is highest (0.92) at the lower end of that range. Within 1.5 eV of the Fermi level it is lowest (0.000) at the upper end of that range.", "The remaining notes are on the crystal's structure and ground state.", "DFT often gives a metal weak moments that the real one lacks, so this one's may not be real."]}, "run_times": {"this_property": ["Our DFT code, r²SCAN single point with density of states (14 atoms, 196 k-points, 1,014-point k-mesh for the density of states, spin-polarised): 2.1 min on 16 vCPUs (Intel Xeon)."]}}